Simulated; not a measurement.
{"fragment": "SiH3SiH2", "formula": "Si2H5", "covered_by": "F*, 14 in the cell, or 12.8 a nm²", "face": "Ir(211)", "about": "Part of a network of reactions for the thermal atomic layer deposition of Ir on itself. The slab was cut from the crystal at rev-vdW-DF2's lattice (a = 3.859 Å), and is 8.5 Å thick, with its lowest 50% of atoms held. It has (111) terraces three atoms wide, between (100) steps. In rev-vdW-DF2's tests of this slab with Cl, CO and an adatom, a finer k-mesh than the energies' moved an energy of adsorption by up to 0.008 eV (0.4%), a wider cell (where the site was the same) by 0.009 eV (0.5%), and more held layers by 0.02 eV (1.2%), where the percentages are of those energies' mean size.", "method": "Plane-wave PAW DFT in our DFT code. rev-vdW-DF2 made the structures and vibrations, from starts that learned potentials proposed, and r²SCAN+rVV10, optB88-vdW and RPBE are single points on those structures. optB88-vdW is close kin to rev-vdW-DF2, so their agreement shows little. RPBE has no dispersion, so it binds large fragments too weakly, to the slab and to each other. A star marks what is adsorbed. Energies are electronic, with no zero-point energy unless they say so. PET-MAD ran with D3 dispersion. The slab is Ir72, with its lowest 36 atoms held, in a cell of 1.09 nm² by 25 Å, with a dipole correction. Its k-mesh is 2×2 shifted for structures and 3×3 shifted for energies, which are extrapolated from a Gaussian smearing of 0.2 eV. Each energy had a search for lower electronic states. rev-vdW-DF2's also tested for a magnet, and the other methods have spin only where it found one. In a bond or a structure the slab's atoms are marked (s) and the layer's (l), and z is from the slab's highest atom under the layer alone. Atoms count as bonded within 1.22 times the sum of their covalent radii plus 0.1 Å, and hollows of different stacking aren't told apart. Wavenumbers are with the slab held still, so by the reduced mass the stretch of a bond to one of its atoms is too low, by up to about half where that atom is much the lighter. The layer is held still too, so the stretch of a heavy atom's bond to one of its light atoms can be several times too low. The layer's copies are spectators, and whatever the equation names is added to them. Every structure has that same count, which stay whole on the slab but are arranged anew, and its energy is taken against the layer alone, as its own search arranged it, which needn't be the lowest way. What is added can squeeze the spectators into the rest of a small cell, which can cost more than on a wide face at this coverage. Only a metal atom that is added, bare or in a complex, may bond to spectators, and not if one of its ligands is their like. Any other bond to one counts as another species, and so as another step. Whether such a layer would form, or last at a process's temperature, isn't tested here.", "the_layer_alone_in_rev-vdW-DF2": {"copies_by_their_bonds": {"F to 2 Ir": 8, "F to 1 Ir": 6}}, "known_errors": ["Against 9 binding energies of H, O and small molecules on Ru, Rh and Ir, derived from measurements, the mean absolute error was 0.33 eV (29% of the mean size) in rev-vdW-DF2, 0.49 (43%) in r²SCAN+rVV10, 0.33 (29%) in optB88-vdW and 0.29 (25%) in RPBE. In rev-vdW-DF2, all of them were too strong. RPBE's error is mostly that of NH₃ and two alkanes, which it binds too weakly or not at all. In rev-vdW-DF2, 7 differences between them of over 0.2 eV (0.61 on average) were 25% off, and 100% had the right sign. So rev-vdW-DF2 missed our pass mark (0.2 eV and 25%, with differences under 50% off and 85% right in sign). Trends between faces are barely tested. No measured case had a halogen, a precursor or a large ligand, or was on Mo or a compound.", "That check is of clean faces. Among spectators only two values were checked, water's binding among O on Ru and CO's barrier to burning among O on Rh (with 0.44 of a layer, against the measured 0.5), and the mean absolute error was 0.18 eV (20% of the mean size) in rev-vdW-DF2, 0.33 (37%) in r²SCAN+rVV10, 0.18 (21%) in optB88-vdW and 0.27 (30%) in RPBE. These are too few for a pass.", "A lower arrangement may exist. A fragment that is no step's reactant has seldom had such a start.", "Of 161 random states and tops on covered faces, a search twice as long from another seed found one lower by over 0.1 eV for 29 (18%), by 1.12 eV at most, and only a higher one for 25. It found one for 1 of the 2 that had none.", "In 14 random cases with no spin in the narrower cells, VASP's r²SCAN+rVV10 gave the saddles' heights over their two ends within 0.008 eV of this program's on average (1.0% of their mean size), and 0.04 eV at worst."], "search": "The learned potential PET-MAD relaxed 56 starts, and then 32 changes to the lowest. Some were set aside, as it bonded to a spectator (21 starts); a spectator rose out of contact with the slab (21 starts); it broke up (2 starts). Another learned potential relaxed the lowest again. DFT relaxed 3 of the proposed structures.", "reaction": "2 SiH4(g) → SiH3SiH2* + 1.5 H2(g)", "its_energy_eV": {"covered": {"rev-vdW-DF2": -1.87, "r²SCAN+rVV10": -2.81, "optB88-vdW": -1.46, "RPBE": 0.27, "range": "3.08 eV, 192% of their mean size (1.35 eV without RPBE)", "signs": "differ, but only by RPBE's"}}, "in_rev-vdW-DF2": {"bonded": "Si to 3 Ir (×2); H to 2 Ir; H to 1 Ir", "bonds_to_the_slab_Å": {"Si1–Ir(s)": [2.35, 2.46, 2.94], "Si4–Ir(s)": [2.33, 2.35, 2.48], "H5–Ir(s)": [1.71, 1.87], "H7–Ir(s)": [1.64]}, "own_bonds_Å": {"Si1–H2": 1.48, "Si1–H3": 1.5, "Si1–Si4": 2.71, "Si4–H5": 1.75, "Si4–H6": 1.49, "Si4–H7": 1.9}, "bader_charge_e": 2.06, "bader_charges_e": {"Si1": 2.12, "H2": -0.55, "H3": -0.6, "Si4": 1.94, "H5": -0.25, "H6": -0.54, "H7": -0.07}, "work_function_eV": {"the_layer_alone": 7.7, "with_it": 6.77}, "wavenumbers_cm-1": "151 185 244 265 341 350 366 391 503 536 559 576 615 720 862 938 1646 1961 2101 2180 2205", "to_the_nearest_spectators_Å": ["H3–F(l) 2.31", "H7–F(l) 2.32", "H5–F(l) 2.57"], "structure_Å": "Si1 0.00 0.00 1.66; H2 -1.17 0.03 2.56; H3 1.16 -0.58 2.41; Si4 0.32 -2.52 0.69; H5 -0.93 -3.64 0.20; H6 0.10 -2.99 2.09; H7 2.19 -2.88 0.78; Ir(s) -0.05 -0.67 -0.71; Ir(s) 0.29 1.76 0.13; Ir(s) 2.39 0.13 -0.07; Ir(s) -0.40 -3.25 -1.55; Ir(s) 2.13 -2.40 -0.78; Ir(s) -1.88 -5.03 -0.09; F(l) 3.33 -0.78 1.63; F(l) 3.83 -4.50 1.03; F(l) -2.99 -4.24 1.62"}, "notes": ["On the clean face it relaxed to 2 SiH* + 3 H*."], "doubts": ["Some of these results are doubtful; see the notes after them."], "notes_on_the_results": {"doubts": ["In rev-vdW-DF2 1 of 3 starts of SiH3SiH2* didn't stay as they were. The lowest of those became SiH3SiH* + H*, 1.32 eV below the given state, which may be short-lived."]}, "run_times": ["a search for a fragment's layers with the learned potential PET-MAD (98 atoms): 3,313 s on 16 vCPUs (AMD EPYC).", "anneals by molecular dynamics, and relaxations with a learned potential, and not DFT (86 atoms): 99 s on one shared H100.", "relaxations with a learned potential, and not DFT, 2 runs (86 to 93 atoms): 1 to 2 s each on one shared H100.", "rev-vdW-DF2 relaxation of a slab in our DFT code, 8 runs (86 to 93 atoms): 66 to 550 s each on 16 vCPUs (AMD EPYC, Intel Xeon).", "rev-vdW-DF2 single point on a slab in our DFT code, with a search for lower electronic states, 3 runs (86 to 93 atoms): 36 to 830 s each on 16 vCPUs (AMD EPYC, Intel Xeon).", "a search for a fragment's poses with the learned potential PET-MAD (79 atoms): 186 s on 16 vCPUs (Intel Xeon).", "a search for a fragment's poses among spectators with the learned potential PET-MAD (93 atoms): 984 s on 16 vCPUs (Intel Xeon).", "r²SCAN+rVV10 single point on a slab in our DFT code, with a search for lower electronic states, 2 runs (86 to 93 atoms): 187 to 809 s each on 16 vCPUs (AMD EPYC, Intel Xeon).", "optB88-vdW single point on a slab in our DFT code, with a search for lower electronic states, 2 runs (86 to 93 atoms): 60 to 130 s each on 16 vCPUs (AMD EPYC, Intel Xeon).", "RPBE single point on a slab in our DFT code, with a search for lower electronic states, 2 runs (86 to 93 atoms): 53 s each on 16 vCPUs (AMD EPYC).", "rev-vdW-DF2 force constants of an adsorbate by finite differences in our DFT code, 2 runs (93 atoms): 369 to 409 s each on 16 vCPUs (AMD EPYC)."]}